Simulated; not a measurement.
{"title": "The residual resistivity of amorphous Mo50Al50", "composition, at.%": {"Mo": 50.0, "Al": 50.0}, "series": ["The residual resistivity of amorphous Mo–Al"], "method": "The Kubo–Greenwood formula, summed by our own script on the levels and velocities of plane-wave PAW DFT in VASP 6.6.1, in r²SCAN, PBEsol and LDA, all on structures that PBEsol relaxed at 400 eV on 2×2×2 k-points. Each method has one self-consistent run on each cell, on 8 other inequivalent k-points, at 400 eV, with a Gaussian smearing of 0.1 eV and the PBE PAW datasets Al and Mo. The runs have no spin, and no moments were tried. A periodic cell conducts perfectly by itself, so each one's conductivity, as a mean over directions, was summed with an added scattering rate η of 0.1 to 0.5 eV (a Lorentzian's half width), and fitted to 1/(ρ + aη) + cη. The result is the cells' mean ρ, and the extrapolation is our own. The atoms are at rest, so it leaves out phonons, as well as grain boundaries, surfaces, spin–orbit coupling and localisation beyond the cell.", "structures found by": "Three glasses of 140 atoms in a cube were quenched on the learned potential PET-MAD-XS, which has no spin, with every mass set to 40 u. Each random packing was held at 4200 K for 4 ps, cooled to 1260 K at a fixed volume, in 1 or 20 ps, and then further at zero pressure. The learned potential PET-MAD relaxed its atoms, and PBEsol then relaxed those and its volume. That is a far faster quench than any real one, and a deposited film may be less dense, differently ordered, partly crystalline or of several phases.", "our tests": "We haven't tested the size of the glass's cell, or the speed of its quench.", "lab check": "This method missed its lab check on glasses. r²SCAN (or PBEsol, for one with moments) was off by a factor of 1.5 on average, where our limit for passing is 1.35, against the measured resistivities of 14 amorphous alloys of transition metals with Si, Al or N. It was too low for 12 of them, and sevenfold too low for the richest in Si. It also put two of Ti with Si in the wrong order, among three pairs that differ only in composition. All were of two elements, only one had N, and none had Cu, Ru, Rh, Ir, B, C, O or two transition metals.", "results": {"r²SCAN": {"the residual resistivity, in µΩ·cm": 191, "the same from each cell alone, µΩ·cm": [198, 194, 180], "the same from η of 0.2 to 0.6 eV, µΩ·cm": 188, "states at the Fermi level, per eV and atom": 0.53}, "PBEsol": {"the residual resistivity, in µΩ·cm": 181, "the same from each cell alone, µΩ·cm": [188, 185, 172], "the same from η of 0.2 to 0.6 eV, µΩ·cm": 179, "states at the Fermi level, per eV and atom": 0.58}, "LDA": {"the residual resistivity, in µΩ·cm": 180, "the same from each cell alone, µΩ·cm": [186, 183, 170], "the same from η of 0.2 to 0.6 eV, µΩ·cm": 178, "states at the Fermi level, per eV and atom": 0.58}}, "the methods' range, as % of their mean": 6, "each element's rough share of the states at the Fermi level within the atoms' spheres, in r²SCAN, %": {"Mo": 95, "Al": 5}, "the relaxed cells, in PBEsol": {"density, g/cm³": 6.62, "shortest and typical distance from an atom of the first element to the nearest of the second, Å": {"Al–Al": [2.44, 2.6], "Al–Mo": [2.45, 2.61], "Mo–Mo": [2.37, 2.56]}}, "the first cell": {"vectors, Å": [[12.942, 0.0, 0.0], [0.0, 12.942, 0.0], [0.0, 0.0, 12.942]], "atoms, Å": [["Al", 9.48, 3.6, 3.94], ["Al", 12.76, 9.2, 5.77], ["Al", 2.94, 1.88, 5.91], ["Al", 9.89, 11.69, 10.25], ["Al", 8.79, 10.02, 11.98], ["Al", 10.6, 1.43, 10.7], ["Al", 8.45, 5.2, 6.03], ["Al", 1.94, 10.77, 5.02], ["Al", 9.04, 6.17, 9.39], ["Al", 11.29, 2.51, 8.51], ["Al", 4.68, 10.73, 5.96], ["Al", 1.26, 7.51, 10.96], ["Al", 2.82, 1.17, 2.47], ["Al", 0.56, 4.89, 11.16], ["Al", 0.61, 11.33, 1.13], ["Al", 10.56, 4.72, 0.38], ["Al", 0.32, 1.62, 1.67], ["Al", 8.03, 1.65, 3.1], ["Al", 1.47, 12.47, 9.89], ["Al", 1.58, 10.39, 11.83], ["Al", 6.17, 9.62, 11.25], ["Al", 1.78, 2.68, 12.5], ["Al", 11.02, 0.62, 6.48], ["Al", 4.56, 12.61, 9.11], ["Al", 6.62, 1.2, 8.8], ["Al", 4.28, 7.52, 8.67], ["Al", 2.67, 10.41, 9.01], ["Al", 8.61, 6.62, 0.98], ["Al", 9.56, 10.71, 1.52], ["Al", 6.78, 12.11, 7.27], ["Al", 11.97, 6.68, 9.43], ["Al", 12.63, 2.8, 6.3], ["Al", 7.96, 7.7, 4.98], ["Al", 12.04, 0.11, 9.02], ["Al", 1.42, 6.47, 2.01], ["Al", 5.33, 7.33, 12.11], ["Al", 0.57, 8.75, 8.45], ["Al", 8.01, 10.28, 3.6], ["Al", 10.38, 6.73, 11.57], ["Al", 5.28, 1.63, 3.41], ["Al", 5.36, 0.9, 11.5], ["Al", 11.52, 12.62, 1.84], ["Al", 11.05, 8.27, 7.53], ["Al", 0.42, 8.77, 1.14], ["Al", 2.23, 3.73, 9.54], ["Al", 12.58, 4.19, 2.16], ["Al", 4.69, 10.03, 0.49], ["Al", 6.12, 4.4, 12.74], ["Al", 5.41, 1.27, 6.2], ["Al", 1.37, 5.25, 4.46], ["Al", 11.81, 11.62, 4.98], ["Al", 6.8, 1.74, 0.61], ["Al", 4.77, 3.91, 6.36], ["Al", 12.11, 8.62, 11.56], ["Al", 10.54, 6.88, 5.37], ["Al", 1.68, 7.81, 4.51], ["Al", 8.99, 3.25, 9.24], ["Al", 9.58, 8.25, 2.96], ["Al", 3.68, 5.24, 0.39], ["Al", 11.93, 2.67, 12.57], ["Al", 6.2, 5.77, 10.15], ["Al", 3.6, 8.64, 2.28], ["Al", 8.06, 1.29, 6.03], ["Al", 4.11, 8.47, 4.7], ["Al", 7.82, 5.69, 3.35], ["Al", 2.94, 11.32, 2.37], ["Al", 7.37, 12.17, 2.03], ["Al", 9.69, 0.12, 0.07], ["Al", 6.74, 11.82, 12.52], ["Al", 4.32, 4.81, 8.62], ["Mo", 10.06, 9.53, 5.29], ["Mo", 5.6, 5.96, 4.74], ["Mo", 4.05, 2.13, 8.37], ["Mo", 5.98, 6.46, 1.49], ["Mo", 0.19, 6.62, 6.56], ["Mo", 3.62, 3.81, 4.16], ["Mo", 2.57, 12.84, 12.94], ["Mo", 9.24, 0.52, 8.39], ["Mo", 4.16, 2.52, 0.67], ["Mo", 9.11, 2.68, 12.46], ["Mo", 1.1, 2.6, 4.07], ["Mo", 6.62, 12.48, 4.55], ["Mo", 10.94, 4.35, 10.6], ["Mo", 9.09, 11.76, 5.9], ["Mo", 8.58, 10.25, 8.27], ["Mo", 12.45, 10.69, 10.07], ["Mo", 5.33, 10.11, 8.57], ["Mo", 3.7, 6.17, 3.13], ["Mo", 6.26, 8.15, 3.16], ["Mo", 7.31, 9.12, 1.08], ["Mo", 5.33, 10.63, 3.23], ["Mo", 6.86, 3.46, 4.77], ["Mo", 0.07, 4.45, 8.42], ["Mo", 0.14, 0.14, 12.07], ["Mo", 12.55, 6.46, 0.2], ["Mo", 6.73, 3.16, 10.45], ["Mo", 2.99, 1.37, 10.59], ["Mo", 7.0, 11.73, 9.88], ["Mo", 8.62, 7.59, 7.33], ["Mo", 8.38, 4.93, 11.65], ["Mo", 2.1, 4.11, 6.8], ["Mo", 12.19, 7.64, 3.35], ["Mo", 2.82, 7.74, 0.06], ["Mo", 9.87, 3.06, 6.43], ["Mo", 10.46, 2.27, 1.82], ["Mo", 10.57, 8.41, 0.62], ["Mo", 0.62, 11.41, 7.51], ["Mo", 9.61, 12.53, 3.61], ["Mo", 0.79, 0.41, 5.69], ["Mo", 7.09, 8.23, 9.18], ["Mo", 11.51, 1.52, 3.98], ["Mo", 0.85, 12.61, 3.39], ["Mo", 10.56, 5.73, 2.77], ["Mo", 7.91, 7.51, 11.6], ["Mo", 2.29, 3.79, 2.04], ["Mo", 10.07, 8.93, 9.91], ["Mo", 3.01, 12.4, 7.05], ["Mo", 3.41, 6.28, 6.19], ["Mo", 11.75, 4.62, 4.71], ["Mo", 8.03, 0.88, 11.04], ["Mo", 11.0, 10.98, 7.72], ["Mo", 5.73, 8.15, 6.6], ["Mo", 10.67, 5.09, 7.49], ["Mo", 4.29, 3.5, 11.11], ["Mo", 0.21, 2.2, 10.36], ["Mo", 11.38, 10.91, 12.48], ["Mo", 4.13, 11.47, 11.34], ["Mo", 6.37, 5.9, 7.41], ["Mo", 5.53, 4.03, 2.31], ["Mo", 4.91, 12.77, 1.32], ["Mo", 6.91, 3.45, 7.64], ["Mo", 3.67, 12.73, 4.52], ["Mo", 3.62, 8.87, 10.93], ["Mo", 11.77, 10.06, 2.86], ["Mo", 8.19, 3.96, 1.52], ["Mo", 7.19, 9.94, 6.0], ["Mo", 1.32, 1.59, 8.1], ["Mo", 3.36, 5.97, 10.79], ["Mo", 2.63, 8.97, 6.84], ["Mo", 1.84, 6.36, 8.67]]}, "notes_on_the_results": {"doubts": ["A glass began to crystallise in its first quench, and was cooled again faster."]}, "run_times": ["melting and quenching, on the learned potential PET-MAD-XS, 3 runs (140 atoms): 1,344 to 1,619 s each on 4 vCPUs (AMD EPYC).", "relaxations with the learned potential PET-MAD, and not DFT, 3 runs (140 atoms): 37 to 57 s each on 4 vCPUs (Intel Xeon).", "PBEsol relaxation, in VASP, 7 runs (140 atoms): 297 to 1,818 s each on 32 vCPUs (AMD EPYC, Intel Xeon).", "r²SCAN single point with optical matrix elements, in VASP, 3 runs (140 atoms): 795 to 1,555 s each on 32 vCPUs (AMD EPYC).", "PBEsol single point with optical matrix elements, in VASP, 3 runs (140 atoms): 633 to 828 s each on 32 vCPUs (AMD EPYC, Intel Xeon).", "LDA single point with optical matrix elements, in VASP, 3 runs (140 atoms): 484 to 729 s each on 32 vCPUs (AMD EPYC, Intel Xeon)."]}